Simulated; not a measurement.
{"formula": "Gd(IO3)3", "space_group": "P2_1/c", "property": "electronic permittivity and Born charges", "method": {"name": "HSE06 perturbation theory, with the ions held, on the structure from r²SCAN, in its magnetic order", "program": "dft", "known_error": "In our tests of HSE06 on 15 magnetic insulators, beside four in which it gave no value or didn't finish, the electronic permittivity was typically 6% from the measured one, and no crystal's mean error was much over 10%, except in two compounds of Eu, whose values were 20 and 51% too high."}, "notes": ["The indices and the reflectance, at normal incidence, hold well below the gap and above the vibrations, and the polarisability is by Clausius and Mossotti's relation. A single permittivity is a mean over directions, and the single index and the reflectance follow from the mean electronic permittivity. The principal indices are listed lowest first, and the birefringence is their spread.", "Tensors have x along a and y in the plane of a and b, and a Born tensor is that of the atom at its site's listed position, with a row for each direction of the field. An element's sites are numbered in the structure's order.", "The structure's stability wasn't tested in HSE06.", "The values leave out spin–orbit coupling.", "The remaining notes are on the crystal's structure and ground state.", "The gap in r²SCAN is typically 20 to 30% too narrow, by our tests.", "r²SCAN can choose the wrong magnetic order, or give one to a crystal that really has none."], "caution": "The crystal's structure or ground state is in some doubt; see the notes after the results.", "values": {"electronic_permittivity": 3.49, "refractive_index": 1.87, "principal_refractive_indices": [1.838, 1.856, 1.913], "birefringence": 0.075, "reflectance_below_the_gap": 0.092, "electronic_polarisability_Å3_per_formula_unit": 22.1, "electronic_permittivity_tensor": [[3.49, 0, 0.08], [0, 3.38, 0], [0.08, 0, 3.62]], "born_charges_e": [{"site": "Gd", "mean": 4.69, "tensor": [[4.83, 0.46, 0.41], [0.02, 4.59, 0.36], [0.32, -0.37, 4.64]]}, {"site": "I1", "mean": 3.25, "tensor": [[3.48, -0.12, -0.17], [-0.45, 2.89, -0.23], [-0.25, -0.38, 3.39]]}, {"site": "I2", "mean": 3.46, "tensor": [[3.02, 0.08, 0.31], [0.56, 3.18, -0.02], [0.52, -0.24, 4.18]]}, {"site": "I3", "mean": 3.63, "tensor": [[3.77, -0.31, 0.21], [-0.38, 3.59, 0.74], [0.16, 0.6, 3.55]]}, {"site": "O1", "mean": -1.67, "tensor": [[-2.17, 0.4, -0.07], [0.93, -1.87, 0.17], [-0.24, 0.13, -0.96]]}, {"site": "O2", "mean": -1.62, "tensor": [[-1.63, 0.13, -0.95], [-0.32, -0.93, -0.38], [-0.74, -0.03, -2.3]]}, {"site": "O3", "mean": -1.69, "tensor": [[-2.05, 0.99, -0.24], [0.51, -1.75, 0.25], [0.16, 0.11, -1.27]]}, {"site": "O4", "mean": -1.62, "tensor": [[-0.91, -0.28, 0.07], [-0.01, -2.14, 0.32], [0.08, 1.09, -1.82]]}, {"site": "O5", "mean": -1.74, "tensor": [[-1.03, -0.09, 0.11], [0.22, -2.14, 0.59], [-0.11, 0.84, -2.05]]}, {"site": "O6", "mean": -1.6, "tensor": [[-1.25, 0.07, -0.35], [0.22, -1.08, -0.23], [0.21, -0.6, -2.47]]}, {"site": "O7", "mean": -1.73, "tensor": [[-1.08, 0.2, -0.13], [0.06, -1.83, 1.12], [-0.02, 0.57, -2.28]]}, {"site": "O8", "mean": -1.58, "tensor": [[-1.99, 0.66, 0.71], [0.2, -1.08, -0.09], [0.4, -0.31, -1.66]]}, {"site": "O9", "mean": -1.78, "tensor": [[-2.97, 1.07, 0.11], [0.77, -1.42, -0.04], [-0.47, 0.33, -0.94]]}]}, "structure": {"cell": {"a": 7.159, "b": 8.58, "c": 13.452, "beta": 99.55}, "sites": [["Gd", "4e", 0.1724, 0.2432, 0.1447], ["I", "4e", 0.167, 0.7058, 0.1114], ["I", "4e", 0.2684, 0.0225, 0.89], ["I", "4e", 0.3293, 0.5437, 0.8573], ["O", "4e", 0.0218, 0.5251, 0.3879], ["O", "4e", 0.0298, 0.1684, 0.4884], ["O", "4e", 0.1495, 0.6932, 0.8243], ["O", "4e", 0.1548, 0.5269, 0.182], ["O", "4e", 0.2291, 0.2093, 0.825], ["O", "4e", 0.3215, 0.08, 0.0204], ["O", "4e", 0.3387, 0.0297, 0.2318], ["O", "4e", 0.3637, 0.6641, 0.047], ["O", "4e", 0.4711, 0.1717, 0.6363]], "relaxed_in": "r²SCAN", "starting_structure": "a measured one from the Crystallography Open Database"}, "ground_state": {"method": "r²SCAN", "program": "dft", "energy_above_hull_meV_per_atom": 5, "magnetic_order": "ferromagnetic", "kind_of_order_is_decided_in_this_method": false}, "notes_on_the_results": {"notes": ["The remaining notes are on the crystal's structure and ground state.", "The crystal lies 5 meV per atom above another structure of this formula, one from the Materials Project in space group P2_1/c too but with its atoms arranged differently.", "The magnetic order is undecided, since the lowest states are too close to rank with confidence."]}, "run_times": {"this_property": ["HSE06 single point (52 atoms, 4 k-points, spin-polarised): 2.1 min on 16 vCPUs (Intel Xeon).", "HSE06 DFPT permittivity and Born charges with their ground state (52 atoms, 4 k-points, further k-points of its own for the field's response, spin-polarised): 27 min on 32 vCPUs (Intel Xeon).", "Together these used 15 vCPU-hours."]}}